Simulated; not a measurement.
{"formula": "NiPS4", "space_group": "P-1", "property": "altermagnetism and spin splitting", "method": {"name": "r²SCAN+rVV10", "program": "dft", "known_error": "Its classing of a given order agreed with a second analysis for all 137 antiferromagnets in our tests, so it is as sure as the calculated order and structure."}, "notes": ["The remaining notes are on the crystal's structure and ground state.", "r²SCAN's large moments can open a gap in a chalcogenide or pnictide of Fe, Co or Ni that is really a metal, as FeSe is, though a real gap may also be over twice as wide.", "r²SCAN+rVV10 can choose the wrong magnetic order, or give one to a crystal that really has none."], "values": {"is_altermagnet": false, "largest_spin_moment_within_a_sphere_μB": 0.69}, "structure": {"cell": {"a": 5.704, "b": 6.808, "c": 7.842, "alpha": 77.55, "beta": 84.3, "gamma": 77.12}, "sites": [["Ni", "1a", 0, 0, 0], ["Ni", "1h", 0.5, 0.5, 0.5], ["P", "2i", 0.2427, 0.7603, 0.7414], ["S", "2i", 0.0698, 0.2481, 0.1064], ["S", "2i", 0.2142, 0.782, 0.482], ["S", "2i", 0.3251, 1.0005, 0.8202], ["S", "2i", 0.4974, 0.4905, 0.7782]], "relaxed_in": "r²SCAN+rVV10", "starting_structure": "a calculated one from the Alexandria database"}, "ground_state": {"method": "r²SCAN+rVV10", "program": "dft", "energy_above_hull_meV_per_atom": 115, "magnetic_order": "antiferromagnetic"}, "notes_on_the_results": {"notes": ["In the calculated order, spins are opposed in all of the Ni1–Ni2 pairs at 5.22 Å and in none at 5.61 Å. An element's sites are numbered as they come in the structure. The real crystal's pattern can be another.", "It isn't an altermagnet, since a translation takes one spin's atoms to the other's, which makes the two spins' bands the same at every k-point. None of the orders that were searched is one."]}}